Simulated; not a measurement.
{"formula": "Y3BeCrS7", "space_group": "P6_3", "property": "Bader charges", "method": {"name": "r²SCAN, with Bader's analysis of the density", "program": "our DFT code", "known_error": "In our tests on over 100 crystals, our DFT code's and VASP's mean charges of an element differed by 0.01 e in the median, and by about 0.3 e at most, in perchlorates, where our DFT code's match a calculation with all the electrons."}, "notes": ["Sites are numbered by element in the order of the structure's list, and are given only where an element's atoms differ by 0.05 e or more.", "A Bader charge is not an oxidation state: in a salt it's usually smaller, and in an alloy it also counts how the atoms share the space.", "Our own script averages the atoms' charges, and gives any maximum of the density on a bond between two like atoms of a non-metal or metalloid to those atoms.", "The remaining notes are on the crystal's structure and ground state.", "r²SCAN can choose the wrong magnetic order, or give one to a crystal that really has none."], "caution": "The crystal's structure or ground state is in some doubt; see the notes after the results.", "structure": {"cell": {"a": 9.592, "c": 6.021}, "sites": [["Y", "6c", 0.1534, 0.3952, 0], ["Be", "2b", "1/3", "2/3", 0.4135], ["Cr", "2a", 0, 0, 0.3311], ["S", "2b", "1/3", "2/3", 0.7634], ["S", "6c", 0.0957, 0.2266, 0.5875], ["S", "6c", 0.1017, 0.5806, 0.279]], "relaxed_in": "r²SCAN", "starting_structure": "a calculated one from the Materials Project"}, "values": {"mean_charges_e": {"Y": 2.04, "Be": 1.68, "Cr": 1.36, "S": -1.31}, "charges_of_unlike_sites_e": {"S1": -1.4, "S2": -1.19, "S3": -1.4}, "mean_basin_volumes_Å3": {"Y": 14.6, "Be": 2.0, "Cr": 9.4, "S": 26.4}}, "ground_state": {"method": "r²SCAN", "program": "our DFT code", "energy_above_hull_meV_per_atom": 48, "magnetic_order": "antiferromagnetic"}, "notes_on_the_results": {"notes": ["The remaining notes are on the crystal's structure and ground state.", "Without a U, the gap in r²SCAN of a compound with moments on an open d shell can be several times too narrow."]}, "run_times": {"this_property": ["Our DFT code, r²SCAN single point with Bader charges (24 atoms, 96 k-points, spin-polarised): 44 s on 16 vCPUs (AMD EPYC)."]}}